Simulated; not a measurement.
{"formula": "Fr2YInBr6", "space_group": "Fm-3m", "property": "refractive index and optical absorption", "method": {"name": "r²SCAN+rVV10 by independent particles, moved to HSE06's gap, without excitons, local fields, phonons or spin–orbit coupling", "program": "dft", "known_error": "In our tests on 54 crystals with direct gaps over 1.2 eV, it missed the refractive index measured below the gap by 3% on average, while Abbe numbers were about a quarter too high, and absorption near the edge was often only half the measured."}, "notes": ["The onsets share the error of HSE06's gap. In our tests on 31 oxides and halides of Zn, Cd, Ga, In, Ge, Sn or Sb, HSE06's gap was nearly always narrower than the measured one, by 0.55 eV on average.", "The remaining notes are on the crystal's structure and ground state.", "Nearly all the compounds of Fr from which the hull is built are copies of like elements' compounds, so a missing competing phase is likelier than usual.", "The gap of a halide in r²SCAN+rVV10 is typically 25 to 35% too narrow, by our tests."], "structure": {"cell": {"a": 11.731}, "sites": [["Fr", "8c", 0.25, 0.25, 0.25], ["Y", "4a", 0, 0, 0], ["In", "4b", 0.5, 0.5, 0.5], ["Br", "24e", 0.2362, 0, 0]], "relaxed_in": "r²SCAN+rVV10", "starting_structure": "a guess, made by putting other elements into another crystal's structure, with its cell estimated from like compounds, by learned potentials and a fit to DFT's volumes"}, "values": {"refractive_index_at_long_wavelengths": 1.88, "electronic_permittivity": 3.52, "refractive_index_at_589_nm": 1.94, "abbe_number": 17, "onset_of_direct_absorption_at_1_per_μm_eV": 3.59, "onset_above_band_gap_eV": 0.09, "onset_of_direct_absorption_at_10_per_μm_eV": 4.43, "direct_absorption_at_589_nm_per_μm": 0, "efficiency_of_an_ideal_solar_cell_0.5_μm_thick_by_direct_absorption_percent": 0.9}, "ground_state": {"method": "r²SCAN+rVV10", "program": "dft", "energy_above_hull_meV_per_atom": 34, "magnetic_order": "none"}, "notes_on_the_results": {"notes": ["Every transition is moved up by 0.53 eV, which makes the least direct gap 3.50 eV, as in HSE06. That is also its band gap.", "The transition across r²SCAN+rVV10's least direct gap, at L, is weak: its Kane energy 2|p|²/m is 0.44 eV, as a mean over polarisations. The first transition at that point whose mean Kane energy is 1 eV or more lies 0.30 eV higher.", "Up to 10 eV, the mean ε₂, smoothed by 0.1 eV, has 5 peaks, of which the lowest in energy and the most prominent are 0.76 at 4.0 eV, 4.6 at 4.6 eV, 5.0 at 6.0 eV and 3.8 at 8.2 eV."]}, "run_times": {"this_property": ["HSE06 single point with band energies (10 atoms, 3×3×3 k-mesh, bands at 3 k-points): 20 s on 16 vCPUs (Intel Xeon).", "r²SCAN+rVV10 single point with independent-particle optics, 2 runs (10 atoms, 4×4×4 k-mesh): 37 s (1 k-point for the optics, 32 empty bands) and 3.4 min (73 empty bands, k·p interpolation between the k-points) on 4 vCPUs (Intel Xeon).", "Together these used 21 vCPU-minutes."]}}